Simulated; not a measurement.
{"formula": "Sc6Ir5Ag", "space_group": "Immm", "property": "Mössbauer parameters", "of": {"nucleus": "193Ir"}, "method": {"name": "r²SCAN", "program": "dft", "known_error": "These runs use's own PAW data, which differ from the ground state's."}, "notes": ["Spin–orbit coupling is left out, which can move the gradients at and beside Ir. In our tests it moved some heavy elements' by next to nothing, and Bi's in Bi₂Se₃ by over half."], "structure": {"cell": {"a": 4.616, "b": 6.377, "c": 13.877}, "sites": [["Sc", "4g", 0, 0.2441, 0], ["Sc", "8l", 0, 0.2525, 0.3301], ["Ir", "2b", 0, 0.5, 0.5], ["Ir", "4i", 0, 0, 0.1656], ["Ir", "4j", 0.5, 0, 0.3338], ["Ag", "2c", 0.5, 0.5, 0]], "relaxed_in": "r²SCAN", "starting_structure": "a calculated one from the Alexandria database"}, "values": {"sites": {"Ir1": {"isomer_shift_mm_per_s": 1.5, "quadrupole_splitting_mm_per_s": -0.38, "Vzz_1e21_V_per_m2": -2.46, "asymmetry": 0.24, "Vzz_axis": "along c"}, "Ir2": {"isomer_shift_mm_per_s": 1.13, "quadrupole_splitting_mm_per_s": -0.66, "Vzz_1e21_V_per_m2": -4.25, "asymmetry": 0.1, "Vzz_axis": "along b"}, "Ir3": {"isomer_shift_mm_per_s": 1.54, "quadrupole_splitting_mm_per_s": -0.73, "Vzz_1e21_V_per_m2": -4.69, "asymmetry": 0.23, "Vzz_axis": "along b"}}, "mean_isomer_shift_mm_per_s": 1.37}, "ground_state": {"method": "r²SCAN", "program": "dft", "energy_above_hull_meV_per_atom": 19, "magnetic_order": "none"}, "notes_on_the_results": {"notes": ["The parameters are for atoms at rest. Velocities are for the γ ray of 73 keV. The splitting has the sign of eQVzz, for the ground level's tabulated quadrupole moment Q of +751 mb (Stone, IAEA, INDC(NDS)-0833, 2021). A site's number counts its element's sites in the structure's order.", "By Löwdin's projections in the DFT code, Ir1's d orbitals hold 8.16 electrons, and dxy + dx²−y² − (dxz + dyz)/2 − dz² is +0.01, with z along the axis of Vzz; Ir2's d orbitals hold 8.14 electrons, and dxy + dx²−y² − (dxz + dyz)/2 − dz² is +0.04, with z along the axis of Vzz; Ir3's d orbitals hold 8.14 electrons, and dxy + dx²−y² − (dxz + dyz)/2 − dz² is +0.06, with z along the axis of Vzz. These counts move charge from anions to cations, so they compare only between sites with like neighbours, and to about 0.03 electron. A positive imbalance makes Vzz more positive, but uneven p orbitals, which aren't counted, often outweigh it.", "The isomer shift is against Ir metal, from the density at the nucleus by a straight line that is fitted to the measured shifts of 7 sites. So few sites make the known error itself unsure, and five of them are complex ions, which we calculated in salts of our own choice."]}, "run_times": {"this_property": ["r²SCAN single point with electric field gradients (12 atoms, 960 k-points): 50 s on 4 vCPUs (Intel Xeon).", "r²SCAN single point with electric field gradients on a coarser k-mesh as a check (12 atoms, 480 k-points): 63 s on 4 vCPUs (Intel Xeon).", "r²SCAN single point (12 atoms, 480 k-points): 14 s on 16 vCPUs (AMD EPYC).", "Together these used 11 vCPU-minutes."]}}